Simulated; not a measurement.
{"formula": "ScTaO4", "space_group": "Pnc2", "property": "point defect", "of": {"defect": "interstitial Sc"}, "method": {"name": "HSE06 supercell at one k-point, with the atoms held where r²SCAN left them after a search in PBEsol, and corrected for its size", "program": "VASP 6.6.1, with our DFT code for the band gap and the permittivities, and pydefect 0.10.1 for the correction"}, "notes": ["Charges from +3 to +1 were calculated, in a supercell of 96 atoms whose images lie 11.1 Å apart. There, at one mean-value k-point, away from Γ, VASP relaxed seven defect structures with PBEsol, and then, with r²SCAN, the best at each charge that the defect held. A relaxation stops, often at its first step in the second functional, once it is predicted to gain under 4 meV more in the first or 8 meV in the second, and that gain is counted. One that runs out of steps may have up to 50 meV left. The size correction (after Kumagai and Oba) uses a static permittivity of 21 to 27 by axis.", "Where Sc has a partly filled d or f shell, its levels are less sure, since its structures and spins come from semilocal functionals, and a hybrid too can misplace such a shell.", "Each charge's spin was chosen at a k-point that splits degenerate levels, and in PBEsol unless another came close there, so a higher one may be the true one. Only its likeliest places were calculated, so a lower one may have been missed. Only the nearest neighbours are listed, so longer bonds may be left out.", "In such a compound of Ta, HSE06's gap may be too wide as well as too narrow, and the levels' depths err with it.", "The remaining notes are on the crystal's structure and ground state.", "In a wide-gap oxide of Ti, V, Nb, Ta, Mo or W, the gap in r²SCAN is typically 0 to 15% below the measured edge of absorption, by our tests."], "caution": "Some of these results are doubtful; see the notes after them.", "structure": {"cell": {"a": 5.141, "b": 4.781, "c": 5.686}, "sites": [["Sc", "2a", 0, 0, 0], ["Ta", "2b", 0.5, 0, 0.354], ["O", "4c", 0.1862, 0.212, 0.2857], ["O", "4c", 0.342, 0.738, 0.5638]], "relaxed_in": "r²SCAN", "starting_structure": "a calculated one from the Alexandria database"}, "values": {"host_band_gap_eV": 5.24, "stable_charges": [3, 2, 1, 0], "further_charges_may_be_stable": true, "transition_levels": [{"charges": "+3/+2", "above_valence_band_eV": 4.45, "below_conduction_band_eV": 0.79}, {"charges": "+2/+1", "above_valence_band_eV": 4.81, "below_conduction_band_eV": 0.43}, {"charges": "+1/0", "above_valence_band_eV": null, "below_conduction_band_eV": null}]}, "ground_state": {"method": "r²SCAN", "program": "our DFT code", "energy_above_hull_meV_per_atom": 17, "magnetic_order": "none"}, "notes_on_the_results": {"notes": ["VASP then ran HSE06 on three of the defect's structures and on the perfect cell, with the atoms held. Those are the states that were stable in r²SCAN or might become so, with any other spin that lay lowest in PBEsol but that neither of the two could hold, and the hybrid hasn't tested any other charge. The valence-band top is the perfect cell's highest level, moved by r²SCAN's step from its k-point to the true top, and the gap of 5.2 eV is HSE06's by our DFT code. These values leave out spin–orbit coupling, which narrows the ground state's gap by 0.02 eV.", "As the Fermi level rises through the gap, the defect's charge goes from +3 to +2, then +1, then 0. (+3/+2) lies 4.45 eV above the valence-band top and 0.79 eV below the conduction-band bottom. (+2/+1) lies 4.81 eV above the valence-band top and 0.43 eV below the conduction-band bottom. (+1/0) isn't settled: at a charge of 0, its electron might trap itself in so polar a crystal, and no distortion that would trap it was calculated. It isn't known whether the defect can turn negative.", "Counting from the valence-band top, the study from r²SCAN's energies, in the same gap, has (+3/+2) at 4.28 eV; (+2/+1) at 4.58 eV; (+1/0) not settled.", "At a charge of +3, it has 6 O at 2.02 to 2.08 Å. At a charge of +2, with one unpaired electron and 43% of the atoms' spin on one Sc and one Ta, it has 6 O at 2.06 to 2.12 Å. At a charge of +1, it has 6 O at 2.06 to 2.15 Å.", "The remaining notes are on the crystal's structure and ground state.", "The crystal lies 17 meV per atom above another structure of this formula, one from the Materials Project in space group P2/c."], "on_the_method": {"known_error": "This sort of defect wasn't checked systematically, but donors' levels deeper than 0.1 eV were 0.3 eV from measured ones on average, and anion vacancies' 0.5 eV."}}, "run_times": {"this_property": ["Our DFT code, r²SCAN single point (12 atoms, 72 k-points): 10 s on 4 vCPUs (AMD EPYC).", "Our DFT code, HSE06 single point with band energies (12 atoms, 36 k-points, bands at 1 k-point): 24 s on 16 vCPUs (AMD EPYC).", "Our DFT code, r²SCAN single point with band energies (12 atoms, 128 k-points, bands at 4 k-points): 13 s on 4 vCPUs (AMD EPYC).", "Our DFT code, r²SCAN DFPT Γ-point phonons, permittivity and Born charges with their ground state (12 atoms, 72 k-points, further k-points of its own for the field's response): 25 s on 16 vCPUs (AMD EPYC).", "pydefect, finite-size charge corrections, 13 runs: 2 to 4 s each on 4 vCPUs (AMD EPYC), summing to 39 s.", "Its runs, timed or not, include those on the perfect crystal, and the semilocal search for the defect's structures."]}}